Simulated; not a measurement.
{"formula": "Ca2Cu2Ag", "space_group": "P4/mbm", "property": "orbital make-up of the electronic states", "method": {"name": "r²SCAN, with Löwdin's projections of the states", "program": "our DFT code", "known_error": "In our tests on 61 crystals, our DFT code and VASP agreed within 0.05 eV on a centre and 1 point on a share nine times in ten, but another choice of orbitals often changes a share by 10 to 60% of itself, and typically moves a centre by 0.1 eV, or by 0.3 for an early metal's d and 0.7 for a metal's p."}, "notes": ["Our DFT code projects the states on free atoms' orbitals, made orthogonal by Löwdin's method, and our own script averages over energy, so counts and shares are approximate.", "A shell's centre is the mean energy of the middle 80% of its filled states, over all its element's atoms, and its marks are the means around their 10% and 90% points. Its count includes its share of the bonds, so a formally empty shell has one too.", "Energies are from the Fermi level, and states are counted down to −12 eV. A shell may have gaps between its marks, so its centre is a mean and needn't be a level. Weight in a distant band can pull a mark far out, and the centre too.", "Densities of states are of both spins, and are converged to about 5%, except beside narrow peaks and in dips. Those at the Fermi level are averaged over about 0.1 eV, so beside a steep edge they take in its tail.", "The empty d shell of Ca is projected on for the shares, and not for the counts.", "The d shell of Ca is wide enough to take in part of the neighbours' states, so its weight at the Fermi level can be too high."], "caution": "Some of these results are doubtful; see the notes after them.", "structure": {"cell": {"a": 7.274, "c": 4.048}, "sites": [["Ca", "4g", 0.1802, 0.6802, 0], ["Cu", "4h", 0.3832, 0.8832, 0.5], ["Ag", "2b", 0, 0, 0.5]], "relaxed_in": "r²SCAN", "starting_structure": "a calculated one from the Alexandria database"}, "values": {"filled_shells": {"Cu 3d": {"electrons_per_atom": 9.9, "centre_eV": -3.0, "lower_mark_eV": -3.6, "upper_mark_eV": -2.4}, "Ag 4d": {"electrons_per_atom": 9.9, "centre_eV": -4.84, "lower_mark_eV": -5.1, "upper_mark_eV": -4.2}}, "states_at_the_fermi_level_per_eV_per_atom": 0.4, "mean_states_per_eV_per_atom_in_ranges_from_the_fermi_level": {"−1.5 to 0 eV": 0.35, "−0.3 to 0 eV": 0.39, "0 to 0.3 eV": 0.43, "0 to 1.5 eV": 0.64}, "shares_at_the_fermi_level_percent": {"Ca 3d": 38, "Cu 3d": 5, "Ag 4d": 2, "the rest": 55}, "states_at_the_fermi_level_per_eV_per_atom_of_its_element": {"Ca 3d": 0.38, "Cu 3d": 0.053, "Ag 4d": 0.036}}, "ground_state": {"method": "r²SCAN", "program": "our DFT code", "energy_above_hull_meV_per_atom": 82, "magnetic_order": "none"}, "notes_on_the_results": {"notes": ["Within 1.5 eV of the Fermi level the density of states, per eV and atom and averaged over about 0.1 eV, is highest (1.01) at +1.00 eV. Within 1.5 eV of the Fermi level it is lowest (0.26) at −1.45 eV.", "The rest of the states lies in shells that aren't named, such as most elements' outer s, or in no orbital, as between the atoms. At the Fermi level it is so large that the named shells are a poor description. Most metals' empty p shells aren't projected on, so their neighbours' counts and shares take in part of that weight."]}, "run_times": {"this_property": ["Our DFT code, r²SCAN single point with density of states, 2 runs (10 atoms, 225 k-points, 1,296-point k-mesh for the density of states): 10 to 11 s each on 16 vCPUs (AMD EPYC).", "Of these, the runs added for the analysis of the shells (methods run: r²SCAN) used 2.9 vCPU-minutes.", "Of these, the runs added for the analysis of the Fermi level (methods run: r²SCAN) used 2.7 vCPU-minutes.", "A calculation may also rest on runs that weren't added for it."]}}